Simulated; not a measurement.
{"formula": "GaIrO4", "space_group": "P2_1/c", "property": "magnetic moments under pressure", "method": {"name": "r²SCAN, from cells of slightly less and more volume with the shape and atoms relaxed, at 0 K", "program": "The DFT code (and the DFT code for the ground state's spin–orbit coupling)", "known_error": "In our tests of r²SCAN on three strongly magnetic metals, the net moment's fall with pressure was within 12% of the measured one in two of them, but three times too small in YFe₂, and in 29 crystals whose d ln m/d ln V was 1 or more, another meta-GGA found no magnetic order in half, and typically differed by a factor of two in the rest."}, "notes": ["The values leave out spin–orbit coupling.", "The remaining notes are on the crystal's structure and ground state.", "Without a U, r²SCAN can turn an insulating oxide or halide with moments into a metal.", "The magnetic orders were compared without spin–orbit coupling, which is strong on Ir, and can change which is lowest.", "r²SCAN can give a metal moments that are too large, or that the real one lacks, and can choose the wrong order."], "caution": "The crystal's structure or ground state is in some doubt; see the notes after the results.", "structure": {"cell": {"a": 5.48, "b": 4.499, "c": 5.418, "beta": 111.61}, "sites": [["Ga", "2a", 0, 0, 0], ["Ir", "2d", 0.5, 0, 0.5], ["O", "4e", 0.1542, 0.1889, 0.346], ["O", "4e", 0.3511, 0.6998, 0.6557]], "relaxed_in": "r²SCAN", "starting_structure": "a calculated one from the Open Quantum Materials Database"}, "values": {"log_moment_slope_with_log_volume": null, "hydrostatic_bulk_modulus_GPa": 232}, "ground_state": {"method": "r²SCAN", "program": "The DFT code, and the DFT code for spin–orbit coupling, in r²SCAN's locally collinear form", "energy_above_hull_meV_per_atom": 0, "magnetic_order": "antiferromagnetic"}, "notes_on_the_results": {"notes": ["With 2% less and more volume (steps of 0.02 in ln V), and the shape and atoms relaxed, in the same magnetic order, the pressure changes by +4.89 and −4.39 GPa, which is a bulk modulus of 232 GPa. Each 1% of volume changes a by 0.40%, b by 0.40% and c by 0.28%, and the angles too.", "The remaining notes are on the crystal's structure and ground state.", "Spin–orbit coupling takes the ground state's density of states at the Fermi level from 0.09 to 0.12 per eV per atom. The states vary steeply with energy near the Fermi level, so their average can be far from the density at that level itself.", "By the formula's charges, its Ir has four 5d electrons, and in an octahedron spin–orbit coupling usually leaves such an ion with no moment (J = 0). So the real crystal may well have no moments on Ir, and no order of them. In our tests K₂OsBr₆ and Ba₂YIrO₆ kept their moments even with the coupling, though both are really non-magnetic (Warzanowski et al., doi:10.1103/PhysRevB.108.125120, 2023; and Hammerath et al., arXiv:1707.06027, 2017).", "The run with the coupling was started afresh, and also from larger moments. The starts ended within 0.1 meV per atom of each other, and the first is given. The spins' common axis was held where it started, and another may be lower in energy.", "With spin–orbit coupling, Ir's spin density can point many ways within each atom, and r²SCAN has no unique form for that. The run with it takes the locally collinear form, which follows the spin's direction at each point. The gap and Ir's spin can depend strongly on that choice, and on the code. The projected form, which is the DFT code's default and takes only the spin along one axis, tends to give narrower gaps, and the multicollinear form wider ones. None is known to be the most accurate."]}, "run_times": {"this_property": ["r²SCAN relaxation in a fixed cell, 7 runs (24 atoms, 360 k-points, spin-polarised): from 44 s (2 steps) to 66 s (3 steps) on 16 vCPUs (AMD EPYC), summing to 6.4 min."]}}